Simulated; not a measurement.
{"formula": "Sc3HfCo8", "space_group": "R3m", "property": "orbital make-up of the electronic states", "method": {"name": "r²SCAN, with Löwdin's projections of the states", "program": "our DFT code", "known_error": "In our tests on 61 crystals, our DFT code and VASP agreed within 0.05 eV on a centre and 1 point on a share nine times in ten, but another choice of orbitals often changes a share by 10 to 60% of itself, and typically moves a centre by 0.1 eV, or by 0.3 for an early metal's d and 0.7 for a metal's p."}, "notes": ["Our DFT code projects the states on free atoms' orbitals, made orthogonal by Löwdin's method, and our own script averages over energy, so counts and shares are approximate.", "A shell's centre is the mean energy of the middle 80% of its filled states, over all its element's atoms, and its marks are the means around their 10% and 90% points. Its count includes its share of the bonds, so a formally empty shell has one too.", "Energies are from the Fermi level, and states are counted down to −12 eV, or −17 for Sc 3d and Hf 5d. A shell may have gaps between its marks, so its centre is a mean and needn't be a level. Weight in a distant band can pull a mark far out, and the centre too.", "Densities of states are of both spins, and are converged to about 5%, except beside narrow peaks and in dips. Those at the Fermi level are averaged over about 0.1 eV, so beside a steep edge they take in its tail.", "The rest of the states lies in shells that aren't named, such as most elements' outer s, or in no orbital, as between the atoms. Most metals' empty p shells aren't projected on, so their neighbours' counts and shares take in part of that weight.", "The d shell of Sc is wide enough to take in part of the neighbours' states, so its weight in the filled states and at the Fermi level can be too high.", "These states are calculated without spin–orbit coupling, which would split Hf 5d.", "The remaining notes are on the crystal's structure and ground state.", "r²SCAN puts the magnetic metals Cr, Fe and Co too low in energy beside many of their compounds, so one that has been made can seem unstable, most of all where that element is among its competing phases.", "r²SCAN can give a metal moments that are too large, or that the real one lacks, and can choose the wrong order."], "values": {"filled_shells": {"Sc 3d": {"electrons_per_atom": 2.0, "centre_eV": -2.27, "lower_mark_eV": -4.5, "upper_mark_eV": -0.6}, "Hf 5d": {"electrons_per_atom": 3.2, "centre_eV": -2.67, "lower_mark_eV": -4.7, "upper_mark_eV": -0.7}, "Co 3d": {"electrons_per_atom": 7.8, "centre_eV": -2.45, "lower_mark_eV": -4.1, "upper_mark_eV": -0.8}}, "states_at_the_fermi_level_per_eV_per_atom": 0.96, "mean_states_per_eV_per_atom_in_ranges_from_the_fermi_level": {"−1.5 to 0 eV": 0.95, "−0.3 to 0 eV": 1.1, "0 to 0.3 eV": 0.69, "0 to 1.5 eV": 1.08}, "shares_at_the_fermi_level_percent": {"Co 3d": 68, "Sc 3d": 12, "Hf 5d": 6, "the rest": 15}, "states_at_the_fermi_level_per_eV_per_atom_of_its_element": {"Sc 3d": 0.47, "Hf 5d": 0.65, "Co 3d": 0.98}}, "structure": {"cell": {"a": 4.871, "c": 23.853}, "sites": [["Sc", "3a", 0, 0, 0], ["Sc", "3a", 0, 0, 0.1244], ["Sc", "3a", 0, 0, 0.4977], ["Hf", "3a", 0, 0, 0.6233], ["Co", "3a", 0, 0, 0.3114], ["Co", "3a", 0, 0, 0.8113], ["Co", "9b", 0.1663, 0.8337, 0.8953], ["Co", "9b", 0.1672, 0.8328, 0.3941]], "relaxed_in": "r²SCAN", "starting_structure": "a calculated one from the Alexandria database"}, "ground_state": {"method": "r²SCAN", "program": "our DFT code", "energy_above_hull_meV_per_atom": 9, "magnetic_order": "ferromagnetic"}, "notes_on_the_results": {"notes": ["Within 1.5 eV of the Fermi level the density of states, per eV and atom and averaged over about 0.1 eV, is highest (1.74) at +0.90 eV. Within 1.5 eV of the Fermi level it is lowest (0.41) at +0.35 eV."]}, "run_times": {"this_property": ["Our DFT code, r²SCAN single point with density of states (12 atoms, 9×9×9 k-mesh, 16×16×16 k-mesh for the density of states, spin-polarised): 3.2 min on 16 vCPUs (AMD EPYC)."]}}